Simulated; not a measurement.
{"formula": "V2CoB2", "space_group": "P4/mbm", "property": "a calculation that gave no result", "of": {"calculation": "magnetocrystalline anisotropy", "settings": {"functional": "r2SCAN", "self-consistent": false}}, "method": {"name": "magnetocrystalline anisotropy, for the crystal as relaxed in r²SCAN", "program": "dft"}, "notes": ["The remaining notes are on the crystal's structure and ground state.", "r²SCAN puts the magnetic metals Cr, Fe and Co too low in energy beside many of their compounds, so one that has been made can seem unstable, most of all where that element is among its competing phases.", "r²SCAN can give a metal moments that are too large, or that the real one lacks, and can choose the wrong order."], "structure": {"cell": {"a": 5.524, "c": 3.048}, "sites": [["V", "4g", 0.1779, 0.6779, 0], ["Co", "2b", 0, 0, 0.5], ["B", "4h", 0.3872, 0.8872, 0.5]], "relaxed_in": "r²SCAN", "starting_structure": "a calculated one from the Alexandria database"}, "ground_state": {"method": "r²SCAN", "program": "dft", "energy_above_hull_meV_per_atom": 42, "magnetic_order": "ferromagnetic"}, "notes_on_the_results": {"notes": ["The anisotropy is not settled, since the spins' response to spin–orbit coupling comes out unstable. An unstable response may be the method's fault, or the calculated collinear order may be no minimum."]}, "run_times": {"this_calculation": ["r²SCAN single point with force-theorem magnetic anisotropy, stopped by an error, 3 runs (10 atoms, 432 k-points, spin-polarised): 13 to 40 s each on 16 vCPUs (AMD EPYC), summing to 91 s."]}}